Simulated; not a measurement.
{"series": "exchange with a surface group, as the face changes (reaction: P(SiH₃)₃(g) + Cl* → P(SiH₃)₂* + SiH₃Cl(g); crystal: Si; cover of the other sites: Cl; at a surface Si atom)", "what_changes": "the face", "about": "These values are gathered from the members' own records, and the series may have further members that aren't given here. A pair of members is compared in the methods that have both. The methods disagree on it if two put it in opposite orders, each by more than any stated margin, and it's otherwise too close to tell if one is within that margin. Signs are counted likewise. A percentage is null where the mean size is within the margin. Agreement between methods doesn't show that they're right.", "quantities": [{"quantity": "the barrier from the lowest earlier minimum on the surface to the saddle, in eV", "methods_and_checks": ["Plane-wave PAW DFT on slabs in VASP 6.6.1, with no zero-point terms. A learned potential proposed the structures, r²SCAN+rVV10 converged them, and any other method is a single point on those. This sort of step hasn't been checked against measurements. Where 17 of our saddles' energies from the gas were set against experiments, mostly for small molecules on silicon and metals, r²SCAN+rVV10 was off by 0.38 eV on average (70% of their mean size), and too low in 16. On the same structures the error was 0.30 eV (55%) in rev-vdW-DF2, 0.28 eV (51%) in RPBE. These checks, and any counts of repeated searches, are from calculations in our DFT code, another code. On our DFT code's structures for 81 cases, VASP's barriers and energies differed from that code's by a mean 0.016 eV in r²SCAN+rVV10 (1.4% of their mean size), by 0.009 eV or less in HSE06-D3(BJ) and RPBE (under 1%), and by 0.031 eV in rev-vdW-DF2 (3%). In the 38 quickest of 64 cases that were repeated whole, r²SCAN+rVV10's values differed by a median 0.013 eV (1%). But three of those searches ended with another path or site, and had values up to fourfold, or 1.5 eV, apart. RPBE has no dispersion term, so can put a state that dispersion binds, as it does a large adsorbed molecule, far too high. The methods' agreement is therefore also counted without it. A value “on a cluster” is a hybrid's on the slab, corrected to the named method on a cluster that is cut from it, and so isn't independent of that hybrid's."], "members": [{"member": "(001)-2×1", "note": "Its own record lists a doubt.", "r²SCAN+rVV10": 1.36, "CCSD(T) on a cluster": 1.37, "HSE06-D3(BJ)": 1.16, "rev-vdW-DF2": 1.18, "RPBE": 2.72, "ωB97M-V on a cluster": 1.34}, {"member": "(111)", "r²SCAN+rVV10": 3.02, "CCSD(T) on a cluster": 3.08, "HSE06-D3(BJ)": 2.86, "rev-vdW-DF2": 2.78, "RPBE": 4.31, "ωB97M-V on a cluster": 3.05}], "agreement": {"margin": 0.03, "all methods but CCSD(T) on a cluster and RPBE and ωB97M-V on a cluster": {"on_each_member's_sign": {"agree": 2, "disagree": 0}, "on_each_pair's_order": {"agree": 1, "disagree": 0}}, "all methods": {"on_each_member's_sign": {"agree": 2, "disagree": 0}, "on_each_pair's_order": {"agree": 1, "disagree": 0}}, "HSE06-D3(BJ) against r²SCAN+rVV10": {"on_each_member's_sign": {"agree": 2, "disagree": 0}, "on_each_pair's_order": {"agree": 1, "disagree": 0}, "mean_difference": -0.18, "mean_absolute_difference_as_percent_of_the_mean_size": 8.2, "mean_absolute_difference_in_changes_between_members_as_percent_of_their_mean_size": 2.4}, "rev-vdW-DF2 against r²SCAN+rVV10": {"on_each_member's_sign": {"agree": 2, "disagree": 0}, "on_each_pair's_order": {"agree": 1, "disagree": 0}, "mean_difference": -0.21, "mean_absolute_difference_as_percent_of_the_mean_size": 9.6, "mean_absolute_difference_in_changes_between_members_as_percent_of_their_mean_size": 3.6}, "CCSD(T) on a cluster against r²SCAN+rVV10": {"on_each_member's_sign": {"agree": 2, "disagree": 0}, "on_each_pair's_order": {"agree": 1, "disagree": 0}, "mean_difference": 0.035, "mean_absolute_difference_as_percent_of_the_mean_size": 1.6, "mean_absolute_difference_in_changes_between_members_as_percent_of_their_mean_size": 3.0}, "RPBE against r²SCAN+rVV10": {"on_each_member's_sign": {"agree": 2, "disagree": 0}, "on_each_pair's_order": {"agree": 1, "disagree": 0}, "mean_difference": 1.32, "mean_absolute_difference_as_percent_of_the_mean_size": 60.5, "mean_absolute_difference_in_changes_between_members_as_percent_of_their_mean_size": 4.2}, "ωB97M-V on a cluster against r²SCAN+rVV10": {"on_each_member's_sign": {"agree": 2, "disagree": 0}, "on_each_pair's_order": {"agree": 1, "disagree": 0}, "mean_difference": 0.005, "mean_absolute_difference_as_percent_of_the_mean_size": 1.1, "mean_absolute_difference_in_changes_between_members_as_percent_of_their_mean_size": 3.0}}}, {"quantity": "the largest rise on the whole way from the reactants to the products, any desorption included, in eV", "methods_and_checks": ["Plane-wave PAW DFT on slabs in VASP 6.6.1, with no zero-point terms. A learned potential proposed the structures, r²SCAN+rVV10 converged them, and any other method is a single point on those. This sort of step hasn't been checked against measurements. Where 17 of our saddles' energies from the gas were set against experiments, mostly for small molecules on silicon and metals, r²SCAN+rVV10 was off by 0.38 eV on average (70% of their mean size), and too low in 16. On the same structures the error was 0.30 eV (55%) in rev-vdW-DF2, 0.28 eV (51%) in RPBE. These checks, and any counts of repeated searches, are from calculations in our DFT code, another code. On our DFT code's structures for 81 cases, VASP's barriers and energies differed from that code's by a mean 0.016 eV in r²SCAN+rVV10 (1.4% of their mean size), by 0.009 eV or less in HSE06-D3(BJ) and RPBE (under 1%), and by 0.031 eV in rev-vdW-DF2 (3%). In the 38 quickest of 64 cases that were repeated whole, r²SCAN+rVV10's values differed by a median 0.013 eV (1%). But three of those searches ended with another path or site, and had values up to fourfold, or 1.5 eV, apart. RPBE has no dispersion term, so can put a state that dispersion binds, as it does a large adsorbed molecule, far too high. The methods' agreement is therefore also counted without it. A value “on a cluster” is a hybrid's on the slab, corrected to the named method on a cluster that is cut from it, and so isn't independent of that hybrid's."], "members": [{"member": "(001)-2×1", "note": "Its own record lists a doubt.", "r²SCAN+rVV10": 1.36, "CCSD(T) on a cluster": 1.37, "HSE06-D3(BJ)": 1.16, "rev-vdW-DF2": 1.18, "RPBE": 2.93, "ωB97M-V on a cluster": 1.34}, {"member": "(111)", "r²SCAN+rVV10": 3.02, "CCSD(T) on a cluster": 3.08, "HSE06-D3(BJ)": 2.86, "rev-vdW-DF2": 2.78, "RPBE": 4.47, "ωB97M-V on a cluster": 3.05}], "agreement": {"margin": 0.03, "all methods but CCSD(T) on a cluster and RPBE and ωB97M-V on a cluster": {"on_each_member's_sign": {"agree": 2, "disagree": 0}, "on_each_pair's_order": {"agree": 1, "disagree": 0}}, "all methods": {"on_each_member's_sign": {"agree": 2, "disagree": 0}, "on_each_pair's_order": {"agree": 1, "disagree": 0}}, "HSE06-D3(BJ) against r²SCAN+rVV10": {"on_each_member's_sign": {"agree": 2, "disagree": 0}, "on_each_pair's_order": {"agree": 1, "disagree": 0}, "mean_difference": -0.18, "mean_absolute_difference_as_percent_of_the_mean_size": 8.2, "mean_absolute_difference_in_changes_between_members_as_percent_of_their_mean_size": 2.4}, "rev-vdW-DF2 against r²SCAN+rVV10": {"on_each_member's_sign": {"agree": 2, "disagree": 0}, "on_each_pair's_order": {"agree": 1, "disagree": 0}, "mean_difference": -0.21, "mean_absolute_difference_as_percent_of_the_mean_size": 9.6, "mean_absolute_difference_in_changes_between_members_as_percent_of_their_mean_size": 3.6}, "CCSD(T) on a cluster against r²SCAN+rVV10": {"on_each_member's_sign": {"agree": 2, "disagree": 0}, "on_each_pair's_order": {"agree": 1, "disagree": 0}, "mean_difference": 0.035, "mean_absolute_difference_as_percent_of_the_mean_size": 1.6, "mean_absolute_difference_in_changes_between_members_as_percent_of_their_mean_size": 3.0}, "RPBE against r²SCAN+rVV10": {"on_each_member's_sign": {"agree": 2, "disagree": 0}, "on_each_pair's_order": {"agree": 1, "disagree": 0}, "mean_difference": 1.51, "mean_absolute_difference_as_percent_of_the_mean_size": 68.9, "mean_absolute_difference_in_changes_between_members_as_percent_of_their_mean_size": 7.2}, "ωB97M-V on a cluster against r²SCAN+rVV10": {"on_each_member's_sign": {"agree": 2, "disagree": 0}, "on_each_pair's_order": {"agree": 1, "disagree": 0}, "mean_difference": 0.005, "mean_absolute_difference_as_percent_of_the_mean_size": 1.1, "mean_absolute_difference_in_changes_between_members_as_percent_of_their_mean_size": 3.0}}}, {"quantity": "the saddle's energy from the gas, in eV", "methods_and_checks": ["Plane-wave PAW DFT on slabs in VASP 6.6.1, with no zero-point terms. A learned potential proposed the structures, r²SCAN+rVV10 converged them, and any other method is a single point on those. This sort of step hasn't been checked against measurements. Where 17 of our saddles' energies from the gas were set against experiments, mostly for small molecules on silicon and metals, r²SCAN+rVV10 was off by 0.38 eV on average (70% of their mean size), and too low in 16. On the same structures the error was 0.30 eV (55%) in rev-vdW-DF2, 0.28 eV (51%) in RPBE. These checks, and any counts of repeated searches, are from calculations in our DFT code, another code. On our DFT code's structures for 81 cases, VASP's barriers and energies differed from that code's by a mean 0.016 eV in r²SCAN+rVV10 (1.4% of their mean size), by 0.009 eV or less in HSE06-D3(BJ) and RPBE (under 1%), and by 0.031 eV in rev-vdW-DF2 (3%). In the 38 quickest of 64 cases that were repeated whole, r²SCAN+rVV10's values differed by a median 0.013 eV (1%). But three of those searches ended with another path or site, and had values up to fourfold, or 1.5 eV, apart. RPBE has no dispersion term, so can put a state that dispersion binds, as it does a large adsorbed molecule, far too high. The methods' agreement is therefore also counted without it. A value “on a cluster” is a hybrid's on the slab, corrected to the named method on a cluster that is cut from it, and so isn't independent of that hybrid's."], "members": [{"member": "(001)-2×1", "note": "Its own record lists a doubt.", "r²SCAN+rVV10": 1.04, "CCSD(T) on a cluster": 0.96, "HSE06-D3(BJ)": 0.73, "rev-vdW-DF2": 0.83, "RPBE": 2.93, "ωB97M-V on a cluster": 0.93}, {"member": "(111)", "r²SCAN+rVV10": 2.69, "CCSD(T) on a cluster": 2.66, "HSE06-D3(BJ)": 2.42, "rev-vdW-DF2": 2.41, "RPBE": 4.47, "ωB97M-V on a cluster": 2.63}], "agreement": {"margin": 0.03, "all methods but CCSD(T) on a cluster and RPBE and ωB97M-V on a cluster": {"on_each_member's_sign": {"agree": 2, "disagree": 0}, "on_each_pair's_order": {"agree": 1, "disagree": 0}}, "all methods": {"on_each_member's_sign": {"agree": 2, "disagree": 0}, "on_each_pair's_order": {"agree": 1, "disagree": 0}}, "HSE06-D3(BJ) against r²SCAN+rVV10": {"on_each_member's_sign": {"agree": 2, "disagree": 0}, "on_each_pair's_order": {"agree": 1, "disagree": 0}, "mean_difference": -0.29, "mean_absolute_difference_as_percent_of_the_mean_size": 15.5, "mean_absolute_difference_in_changes_between_members_as_percent_of_their_mean_size": 2.4}, "rev-vdW-DF2 against r²SCAN+rVV10": {"on_each_member's_sign": {"agree": 2, "disagree": 0}, "on_each_pair's_order": {"agree": 1, "disagree": 0}, "mean_difference": -0.245, "mean_absolute_difference_as_percent_of_the_mean_size": 13.1, "mean_absolute_difference_in_changes_between_members_as_percent_of_their_mean_size": 4.2}, "CCSD(T) on a cluster against r²SCAN+rVV10": {"on_each_member's_sign": {"agree": 2, "disagree": 0}, "on_each_pair's_order": {"agree": 1, "disagree": 0}, "mean_difference": -0.055, "mean_absolute_difference_as_percent_of_the_mean_size": 2.9, "mean_absolute_difference_in_changes_between_members_as_percent_of_their_mean_size": 3.0}, "RPBE against r²SCAN+rVV10": {"on_each_member's_sign": {"agree": 2, "disagree": 0}, "on_each_pair's_order": {"agree": 1, "disagree": 0}, "mean_difference": 1.83, "mean_absolute_difference_as_percent_of_the_mean_size": 98.4, "mean_absolute_difference_in_changes_between_members_as_percent_of_their_mean_size": 6.7}, "ωB97M-V on a cluster against r²SCAN+rVV10": {"on_each_member's_sign": {"agree": 2, "disagree": 0}, "on_each_pair's_order": {"agree": 1, "disagree": 0}, "mean_difference": -0.085, "mean_absolute_difference_as_percent_of_the_mean_size": 4.6, "mean_absolute_difference_in_changes_between_members_as_percent_of_their_mean_size": 3.0}}}, {"quantity": "the adsorption energy, in eV", "methods_and_checks": ["Plane-wave PAW DFT on slabs in VASP 6.6.1, with no zero-point terms. A learned potential proposed the structures, r²SCAN+rVV10 converged them, and any other method is a single point on those. This sort of step hasn't been checked against measurements. Where 17 of our saddles' energies from the gas were set against experiments, mostly for small molecules on silicon and metals, r²SCAN+rVV10 was off by 0.38 eV on average (70% of their mean size), and too low in 16. On the same structures the error was 0.30 eV (55%) in rev-vdW-DF2, 0.28 eV (51%) in RPBE. These checks, and any counts of repeated searches, are from calculations in our DFT code, another code. On our DFT code's structures for 81 cases, VASP's barriers and energies differed from that code's by a mean 0.016 eV in r²SCAN+rVV10 (1.4% of their mean size), by 0.009 eV or less in HSE06-D3(BJ) and RPBE (under 1%), and by 0.031 eV in rev-vdW-DF2 (3%). In the 38 quickest of 64 cases that were repeated whole, r²SCAN+rVV10's values differed by a median 0.013 eV (1%). But three of those searches ended with another path or site, and had values up to fourfold, or 1.5 eV, apart. RPBE has no dispersion term, so can put a state that dispersion binds, as it does a large adsorbed molecule, far too high. The methods' agreement is therefore also counted without it. A value “on a cluster” is a hybrid's on the slab, corrected to the named method on a cluster that is cut from it, and so isn't independent of that hybrid's."], "members": [{"member": "(001)-2×1", "note": "Its own record lists a doubt.", "r²SCAN+rVV10": -0.32, "CCSD(T) on a cluster": -0.41, "HSE06-D3(BJ)": -0.44, "rev-vdW-DF2": -0.35, "RPBE": 0.21, "ωB97M-V on a cluster": -0.41}, {"member": "(111)", "r²SCAN+rVV10": -0.33, "CCSD(T) on a cluster": -0.42, "HSE06-D3(BJ)": -0.44, "rev-vdW-DF2": -0.36, "RPBE": 0.16, "ωB97M-V on a cluster": -0.42}], "agreement": {"margin": 0.03, "all methods but CCSD(T) on a cluster and RPBE and ωB97M-V on a cluster": {"on_each_member's_sign": {"agree": 2, "disagree": 0}, "on_each_pair's_order": {"agree": 0, "disagree": 0, "too_close_to_tell": 1}}, "all methods": {"on_each_member's_sign": {"agree": 0, "disagree": 2}, "on_each_pair's_order": {"agree": 0, "disagree": 0, "too_close_to_tell": 1}}, "HSE06-D3(BJ) against r²SCAN+rVV10": {"on_each_member's_sign": {"agree": 2, "disagree": 0}, "on_each_pair's_order": {"agree": 0, "disagree": 0, "too_close_to_tell": 1}, "mean_difference": -0.115, "mean_absolute_difference_as_percent_of_the_mean_size": 35.4, "mean_absolute_difference_in_changes_between_members_as_percent_of_their_mean_size": null}, "rev-vdW-DF2 against r²SCAN+rVV10": {"on_each_member's_sign": {"agree": 2, "disagree": 0}, "on_each_pair's_order": {"agree": 0, "disagree": 0, "too_close_to_tell": 1}, "mean_difference": -0.03, "mean_absolute_difference_as_percent_of_the_mean_size": 9.2, "mean_absolute_difference_in_changes_between_members_as_percent_of_their_mean_size": null}, "CCSD(T) on a cluster against r²SCAN+rVV10": {"on_each_member's_sign": {"agree": 2, "disagree": 0}, "on_each_pair's_order": {"agree": 0, "disagree": 0, "too_close_to_tell": 1}, "mean_difference": -0.09, "mean_absolute_difference_as_percent_of_the_mean_size": 27.7, "mean_absolute_difference_in_changes_between_members_as_percent_of_their_mean_size": null}, "RPBE against r²SCAN+rVV10": {"on_each_member's_sign": {"agree": 0, "disagree": 2}, "on_each_pair's_order": {"agree": 0, "disagree": 0, "too_close_to_tell": 1}, "mean_difference": 0.51, "mean_absolute_difference_as_percent_of_the_mean_size": 156.9, "mean_absolute_difference_in_changes_between_members_as_percent_of_their_mean_size": null}, "ωB97M-V on a cluster against r²SCAN+rVV10": {"on_each_member's_sign": {"agree": 2, "disagree": 0}, "on_each_pair's_order": {"agree": 0, "disagree": 0, "too_close_to_tell": 1}, "mean_difference": -0.09, "mean_absolute_difference_as_percent_of_the_mean_size": 27.7, "mean_absolute_difference_in_changes_between_members_as_percent_of_their_mean_size": null}}}, {"quantity": "the reaction energy, in eV", "methods_and_checks": ["Plane-wave PAW DFT on slabs in VASP 6.6.1, with no zero-point terms. A learned potential proposed the structures, r²SCAN+rVV10 converged them, and any other method is a single point on those. This sort of step hasn't been checked against measurements. Where 17 of our saddles' energies from the gas were set against experiments, mostly for small molecules on silicon and metals, r²SCAN+rVV10 was off by 0.38 eV on average (70% of their mean size), and too low in 16. On the same structures the error was 0.30 eV (55%) in rev-vdW-DF2, 0.28 eV (51%) in RPBE. These checks, and any counts of repeated searches, are from calculations in our DFT code, another code. On our DFT code's structures for 81 cases, VASP's barriers and energies differed from that code's by a mean 0.016 eV in r²SCAN+rVV10 (1.4% of their mean size), by 0.009 eV or less in HSE06-D3(BJ) and RPBE (under 1%), and by 0.031 eV in rev-vdW-DF2 (3%). In the 38 quickest of 64 cases that were repeated whole, r²SCAN+rVV10's values differed by a median 0.013 eV (1%). But three of those searches ended with another path or site, and had values up to fourfold, or 1.5 eV, apart. RPBE has no dispersion term, so can put a state that dispersion binds, as it does a large adsorbed molecule, far too high. The methods' agreement is therefore also counted without it. A value “on a cluster” is a hybrid's on the slab, corrected to the named method on a cluster that is cut from it, and so isn't independent of that hybrid's."], "members": [{"member": "(001)-2×1", "note": "Its own record lists a doubt.", "r²SCAN+rVV10": -0.01, "CCSD(T) on a cluster": -0.18, "HSE06-D3(BJ)": -0.16, "rev-vdW-DF2": -0.06, "RPBE": 0.7, "ωB97M-V on a cluster": -0.12}, {"member": "(111)", "r²SCAN+rVV10": 0.59, "CCSD(T) on a cluster": 0.41, "HSE06-D3(BJ)": 0.42, "rev-vdW-DF2": 0.5, "RPBE": 1.26, "ωB97M-V on a cluster": 0.47}], "agreement": {"margin": 0.03, "all methods but CCSD(T) on a cluster and RPBE and ωB97M-V on a cluster": {"on_each_member's_sign": {"agree": 1, "disagree": 0, "too_close_to_tell": 1}, "on_each_pair's_order": {"agree": 1, "disagree": 0}}, "all methods": {"on_each_member's_sign": {"agree": 1, "disagree": 1}, "on_each_pair's_order": {"agree": 1, "disagree": 0}}, "HSE06-D3(BJ) against r²SCAN+rVV10": {"on_each_member's_sign": {"agree": 1, "disagree": 0, "too_close_to_tell": 1}, "on_each_pair's_order": {"agree": 1, "disagree": 0}, "mean_difference": -0.16, "mean_absolute_difference_as_percent_of_the_mean_size": 53.3, "mean_absolute_difference_in_changes_between_members_as_percent_of_their_mean_size": 3.3}, "rev-vdW-DF2 against r²SCAN+rVV10": {"on_each_member's_sign": {"agree": 1, "disagree": 0, "too_close_to_tell": 1}, "on_each_pair's_order": {"agree": 1, "disagree": 0}, "mean_difference": -0.07, "mean_absolute_difference_as_percent_of_the_mean_size": 23.3, "mean_absolute_difference_in_changes_between_members_as_percent_of_their_mean_size": 6.7}, "CCSD(T) on a cluster against r²SCAN+rVV10": {"on_each_member's_sign": {"agree": 1, "disagree": 0, "too_close_to_tell": 1}, "on_each_pair's_order": {"agree": 1, "disagree": 0}, "mean_difference": -0.175, "mean_absolute_difference_as_percent_of_the_mean_size": 58.3, "mean_absolute_difference_in_changes_between_members_as_percent_of_their_mean_size": 1.7}, "RPBE against r²SCAN+rVV10": {"on_each_member's_sign": {"agree": 1, "disagree": 0, "too_close_to_tell": 1}, "on_each_pair's_order": {"agree": 1, "disagree": 0}, "mean_difference": 0.69, "mean_absolute_difference_as_percent_of_the_mean_size": 230.0, "mean_absolute_difference_in_changes_between_members_as_percent_of_their_mean_size": 6.7}, "ωB97M-V on a cluster against r²SCAN+rVV10": {"on_each_member's_sign": {"agree": 1, "disagree": 0, "too_close_to_tell": 1}, "on_each_pair's_order": {"agree": 1, "disagree": 0}, "mean_difference": -0.115, "mean_absolute_difference_as_percent_of_the_mean_size": 38.3, "mean_absolute_difference_in_changes_between_members_as_percent_of_their_mean_size": 1.7}}}]}